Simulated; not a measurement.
{"material": "amorphous La₀.₉Si₀.₁O₁.₅₅ on GaAs", "family": "amorphous insulators on silicon, germanium and other cubic channels", "design": {"channel": "GaAs", "host": "La", "guest": "Si", "share": 0.1, "nitrogen": 0}, "what": "one periodic stack of amorphous La₀.₉Si₀.₁O₁.₅₅ and GaAs(001), with two interfaces", "formula": "Ga48La42As40O85Si5", "method": "A stack is periodic, with two abrupt interfaces on GaAs(001), and has no native oxide, interlayer, hydrogen or fixed charge. Both of the channel's faces end in Ga. The insulator has just enough extra anions to take the electrons of the faces' cut bonds. The insulator was melted and quenched between the faces by the learned potential PET-MAD, with every mass set to 25 u, under restraints that keep the channel whole, its back bonds free of anions, the anions apart and the film unpolarised. Then r²SCAN relaxed it for up to about eight steps at one k-point, with the channel's inner planes held, and lined up the two sides by the potentials at their atoms. The insulator's edges are medians over 6 cells of the glass alone, which PET-MAD quenched and r²SCAN relaxed. They are from PBE0 with 1/ε∞ of exact exchange, in one snapshot of PET-MAD's zero-point and 300 K vibrations. The channel's edges are HSE06's at r²SCAN's lattice, with the valence edge raised as spin–orbit coupling raises r²SCAN's. The code is our DFT code, but for the channel's lattice and spin–orbit shift and the glass's ε∞, which are VASP's.", "check_against_measurements": {"summary": "This method failed its check, against internal photoemission from one group on 12 channels and photoemission from seven groups on silicon. Between channels, a change in the insulator's conduction edge over the channel's valence edge was 0.68 eV off (root mean square), where 0.5 was allowed and predicting no change gives 0.70. A change of insulator was 0.69 eV off for electrons, against 0.64, and 0.87 for holes, against 0.92. Without silica, both were about twice as far off as predicting no change. Against internal photoemission, the conduction edges of insulators other than silica lay 0.5 eV too low on silicon, on average, and 0.5 eV too high on germanium. Barriers for holes were 0.7 eV too high on average, and Al₂O₃'s and HfO₂'s on silicon 0.9 to 2.3 eV too high. Nine of the alloy channels weren't compared, SiGe among them. The channel's gap, which the barrier for electrons subtracts, is unchecked, as are the density, the permittivity and the bonds.", "properties": {}}, "caveats": ["The potential feels no long-range field, and it sets where the ions near the interface end up, and so the interface's dipole. Melting eight pairs again in r²SCAN moved their mean barriers by up to 0.7 eV, and the standard errors leave that out.", "A stack has a gap if r²SCAN gives it over 0.3 eV at its one k-point. The others are averaged in, and the mean is unsound if they are the majority.", "By our own rule, a cell is partly crystallised if its cations' strongest Bragg peak is over half a perfect crystal's. Glassy ones have 0.15 to 0.4 of it, and some lie between.", "The hybrid's gaps of these glasses can miss those of real films by about 2 eV either way. Silica's is 9.9 eV against a measured 8.9 (Afanas'ev and Stesmans, 2000)."], "against_photoemission": "This very pair wasn't compared. In the check's AlLaO₃ on GaAs, the insulator's conduction edge over the channel's valence edge is 0.48 eV above one group's measured value, and the barrier for holes is 0.13 eV below what follows from that group's gap of the insulator. This design may miss by another amount.", "this_stack": {"electron_barrier_ev": 2.278, "hole_barrier_ev": 1.934, "r2scan_gap_at_one_k_point_ev": 1.752}, "mean_of_all_stacks": {"electron_barrier_ev": 2.08, "hole_barrier_ev": 2.129, "percent_with_a_gap": 100.0}, "partly_crystallised": false, "strongest_bragg_peak_of_the_cations": 0.224, "mean_atom_of_the_channel_faces": {"bonds_to_insulator_anions": 1.938, "bonds_to_insulator_cations": 0.0, "bonds_along_the_face": 0.0, "share_with_under_four_bonds": 0.062}, "largest_force_left_ev_angstrom": 0.102, "quench_ps": 14.1, "structure_from_learned_potential": {"lattice_angstrom": [[11.336, 0.0, 0.0], [0.0, 11.336, 0.0], [0.0, 0.0, 33.974]], "sites_fractional": [["Ga", 0.0042, 0.0101, 0.4128], ["Ga", 0.2134, 0.2224, 0.4181], ["Ga", 0.0263, 0.5168, 0.4174], ["Ga", 0.2114, 0.756, 0.4219], ["Ga", 0.5213, 0.0067, 0.4264], ["Ga", 0.7322, 0.218, 0.4201], ["Ga", 0.488, 0.5044, 0.4083], ["Ga", 0.8072, 0.7885, 0.4232], ["As", 0.1263, 0.3739, 0.3751], ["As", 0.3777, 0.1209, 0.3819], ["As", 0.1262, 0.8817, 0.3724], ["As", 0.3639, 0.6445, 0.3775], ["As", 0.6291, 0.3739, 0.3782], ["As", 0.8674, 0.1254, 0.3735], ["As", 0.6384, 0.8769, 0.3823], ["As", 0.881, 0.6294, 0.3783], ["Ga", 0.9977, 0.2526, 0.3335], ["Ga", 0.258, 0.0047, 0.3339], ["Ga", 0.0, 0.7495, 0.3332], ["Ga", 0.2514, 0.5023, 0.3337], ["Ga", 0.4974, 0.2488, 0.3355], ["Ga", 0.7479, 0.9971, 0.3334], ["Ga", 0.5059, 0.7564, 0.3358], ["Ga", 0.7537, 0.5039, 0.3349], ["As", 0.125, 0.125, 0.292], ["As", 0.375, 0.375, 0.292], ["As", 0.125, 0.625, 0.292], ["As", 0.375, 0.875, 0.292], ["As", 0.625, 0.125, 0.292], ["As", 0.875, 0.375, 0.292], ["As", 0.625, 0.625, 0.292], ["As", 0.875, 0.875, 0.292], ["Ga", 0.0, 0.0, 0.2503], ["Ga", 0.25, 0.25, 0.2503], ["Ga", 0.0, 0.5, 0.2503], ["Ga", 0.25, 0.75, 0.2503], ["Ga", 0.5, 0.0, 0.2503], ["Ga", 0.75, 0.25, 0.2503], ["Ga", 0.5, 0.5, 0.2503], ["Ga", 0.75, 0.75, 0.2503], ["As", 0.125, 0.375, 0.2086], ["As", 0.375, 0.125, 0.2086], ["As", 0.125, 0.875, 0.2086], ["As", 0.375, 0.625, 0.2086], ["As", 0.625, 0.375, 0.2086], ["As", 0.875, 0.125, 0.2086], ["As", 0.625, 0.875, 0.2086], ["As", 0.875, 0.625, 0.2086], ["Ga", 0.0, 0.25, 0.1668], ["Ga", 0.25, 0.0, 0.1668], ["Ga", 0.0, 0.75, 0.1668], ["Ga", 0.25, 0.5, 0.1668], ["Ga", 0.5, 0.25, 0.1668], ["Ga", 0.75, 0.0, 0.1668], ["Ga", 0.5, 0.75, 0.1668], ["Ga", 0.75, 0.5, 0.1668], ["As", 0.125, 0.125, 0.1251], ["As", 0.375, 0.375, 0.1251], ["As", 0.125, 0.625, 0.1251], ["As", 0.375, 0.875, 0.1251], ["As", 0.625, 0.125, 0.1251], ["As", 0.875, 0.375, 0.1251], ["As", 0.625, 0.625, 0.1251], ["As", 0.875, 0.875, 0.1251], ["Ga", 0.0023, 0.9986, 0.0832], ["Ga", 0.2562, 0.2442, 0.0831], ["Ga", 0.0007, 0.4985, 0.0829], ["Ga", 0.2537, 0.7479, 0.0828], ["Ga", 0.5022, 0.9986, 0.0838], ["Ga", 0.754, 0.2464, 0.0832], ["Ga", 0.5014, 0.4978, 0.0834], ["Ga", 0.7497, 0.751, 0.0832], ["As", 0.1267, 0.3645, 0.0425], ["As", 0.3853, 0.1213, 0.039], ["As", 0.1336, 0.8798, 0.0409], ["As", 0.385, 0.6248, 0.0396], ["As", 0.6221, 0.3658, 0.0415], ["As", 0.8812, 0.1225, 0.0405], ["As", 0.6296, 0.8803, 0.0409], ["As", 0.8754, 0.6298, 0.0403], ["Ga", 0.989, 0.2598, 0.9982], ["Ga", 0.2796, 0.98, 0.9978], ["Ga", 0.0291, 0.7359, 0.0021], ["Ga", 0.234, 0.5077, 0.0052], ["Ga", 0.5357, 0.2147, 0.9959], ["Ga", 0.746, 0.0143, 0.9984], ["Ga", 0.4936, 0.7764, 0.9984], ["Ga", 0.7653, 0.4766, 0.0048], ["O", 0.7338, 0.4381, 0.6089], ["La", 0.4526, 0.5533, 0.8432], ["La", 0.0324, 0.2731, 0.4906], ["O", 0.3398, 0.252, 0.7666], ["O", 0.5607, 0.7232, 0.9516], ["O", 0.9185, 0.3298, 0.6605], ["O", 0.2791, 0.539, 0.8026], ["La", 0.4912, 0.5103, 0.9468], ["O", 0.9768, 0.4562, 0.4642], ["O", 0.2054, 0.831, 0.8898], ["O", 0.3267, 0.7048, 0.7537], ["O", 0.7322, 0.0295, 0.828], ["O", 0.7841, 0.7195, 0.6579], ["O", 0.2307, 0.3475, 0.6415], ["O", 0.8731, 0.6071, 0.8242], ["O", 0.4647, 0.9249, 0.4687], ["La", 0.0528, 0.9621, 0.9232], ["La", 0.5469, 0.3295, 0.7554], ["O", 0.7389, 0.7784, 0.7711], ["La", 0.5154, 0.0753, 0.5866], ["O", 0.9619, 0.9096, 0.702], ["La", 0.8728, 0.2503, 0.723], ["La", 0.7871, 0.47, 0.4915], ["O", 0.1607, 0.1249, 0.5372], ["O", 0.7136, 0.4259, 0.7217], ["O", 0.9304, 0.8906, 0.4419], ["O", 0.1865, 0.6163, 0.5572], ["La", 0.8632, 0.8356, 0.8222], ["O", 0.2162, 0.0522, 0.9541], ["La", 0.2991, 0.573, 0.4963], ["O", 0.4157, 0.1402, 0.5328], ["O", 0.2642, 0.4801, 0.7279], ["O", 0.6212, 0.3381, 0.5121], ["O", 0.6267, 0.9566, 0.541], ["La", 0.9087, 0.1799, 0.8271], ["La", 0.844, 0.5572, 0.7551], ["O", 0.8773, 0.3725, 0.9874], ["O", 0.2434, 0.3011, 0.4647], ["La", 0.282, 0.2841, 0.5797], ["O", 0.5216, 0.0103, 0.8916], ["O", 0.0769, 0.9101, 0.5401], ["O", 0.7178, 0.1744, 0.5888], ["La", 0.9925, 0.7448, 0.6675], ["O", 0.462, 0.2865, 0.9535], ["O", 0.9335, 0.0966, 0.5222], ["O", 0.4976, 0.2972, 0.603], ["La", 0.7611, 0.9479, 0.7152], ["O", 0.4499, 0.7533, 0.8369], ["O", 0.1214, 0.6305, 0.4418], ["La", 0.16, 0.6383, 0.9182], ["O", 0.7585, 0.2215, 0.8853], ["O", 0.0903, 0.6066, 0.853], ["O", 0.9419, 0.0158, 0.8712], ["O", 0.0965, 0.1205, 0.4391], ["La", 0.7295, 0.0129, 0.9004], ["O", 0.4614, 0.4887, 0.4597], ["La", 0.2137, 0.7644, 0.8164], ["O", 0.3743, 0.8651, 0.9753], ["O", 0.2306, 0.0177, 0.6934], ["La", 0.3028, 0.9596, 0.5132], ["O", 0.1064, 0.2674, 0.7186], ["La", 0.008, 0.7623, 0.4946], ["La", 0.7935, 0.6182, 0.5945], ["La", 0.7919, 0.7139, 0.9378], ["O", 0.0294, 0.2365, 0.9457], ["O", 0.9583, 0.6021, 0.5413], ["O", 0.4009, 0.6852, 0.6632], ["La", 0.3044, 0.2202, 0.6907], ["Si", 0.3371, 0.5613, 0.7581], ["O", 0.336, 0.1223, 0.6242], ["La", 0.653, 0.2881, 0.6503], ["O", 0.7227, 0.2216, 0.7822], ["O", 0.0175, 0.0769, 0.595], ["O", 0.1289, 0.6174, 0.9874], ["O", 0.9189, 0.5711, 0.9022], ["La", 0.7314, 0.1538, 0.5177], ["O", 0.7895, 0.7251, 0.4727], ["La", 0.3346, 0.8336, 0.7004], ["Si", 0.9604, 0.5437, 0.8559], ["La", 0.9023, 0.2716, 0.5957], ["O", 0.3292, 0.2349, 0.8773], ["O", 0.7618, 0.8117, 0.8827], ["O", 0.0484, 0.8431, 0.7927], ["La", 0.3508, 0.7078, 0.5976], ["O", 0.8206, 0.2598, 0.4619], ["O", 0.0054, 0.7751, 0.9489], ["La", 0.0874, 0.4403, 0.6747], ["O", 0.5494, 0.4376, 0.8869], ["La", 0.8554, 0.3678, 0.9185], ["O", 0.6103, 0.135, 0.4471], ["O", 0.74, 0.1262, 0.6875], ["La", 0.1478, 0.3592, 0.779], ["O", 0.3695, 0.415, 0.5338], ["O", 0.0885, 0.4015, 0.5622], ["O", 0.8206, 0.9357, 0.9577], ["La", 0.246, 0.2545, 0.9374], ["O", 0.9445, 0.388, 0.7694], ["O", 0.423, 0.6938, 0.5286], ["La", 0.591, 0.6466, 0.6748], ["O", 0.6022, 0.0194, 0.7644], ["O", 0.348, 0.908, 0.5794], ["O", 0.6469, 0.1195, 0.9713], ["La", 0.1903, 0.9886, 0.6237], ["La", 0.0881, 0.0065, 0.7499], ["O", 0.5663, 0.6374, 0.6084], ["O", 0.4791, 0.5338, 0.7651], ["La", 0.3217, 0.1182, 0.8159], ["La", 0.5997, 0.7883, 0.5085], ["O", 0.2149, 0.8084, 0.4736], ["Si", 0.0417, 0.0478, 0.5484], ["O", 0.2952, 0.9369, 0.7841], ["O", 0.5006, 0.2788, 0.6956], ["O", 0.994, 0.6, 0.7122], ["La", 0.4227, 0.8387, 0.9042], ["O", 0.2738, 0.4577, 0.9548], ["O", 0.1147, 0.1657, 0.8054], ["O", 0.69, 0.6001, 0.5356], ["O", 0.1941, 0.7984, 0.6465], ["O", 0.9008, 0.0693, 0.7632], ["La", 0.5542, 0.4597, 0.565], ["La", 0.5357, 0.2273, 0.8894], ["Si", 0.6492, 0.1073, 0.7987], ["O", 0.7129, 0.5143, 0.9544], ["O", 0.3707, 0.6201, 0.9017], ["O", 0.0189, 0.5689, 0.6143], ["O", 0.964, 0.398, 0.8556], ["O", 0.5484, 0.8223, 0.7105], ["La", 0.4469, 0.2807, 0.482], ["La", 0.5385, 0.8255, 0.7788], ["O", 0.8658, 0.3342, 0.5333], ["Si", 0.0654, 0.5434, 0.5688], ["O", 0.5339, 0.172, 0.8189]]}, "structure_after_r2scan": {"lattice_angstrom": [[11.336, 0.0, 0.0], [0.0, 11.336, 0.0], [0.0, 0.0, 33.974]], "sites_fractional": [["Ga", 0.9981, 0.0047, 0.4136], ["Ga", 0.2059, 0.2179, 0.4181], ["Ga", 0.0215, 0.514, 0.4173], ["Ga", 0.2101, 0.7537, 0.4212], ["Ga", 0.5165, 0.0083, 0.4257], ["Ga", 0.7272, 0.2216, 0.4196], ["Ga", 0.4837, 0.5047, 0.407], ["Ga", 0.7986, 0.7829, 0.4219], ["As", 0.1224, 0.3711, 0.3749], ["As", 0.3732, 0.1205, 0.3813], ["As", 0.1232, 0.8809, 0.3724], ["As", 0.3621, 0.6458, 0.3759], ["As", 0.6261, 0.3748, 0.377], ["As", 0.8644, 0.1245, 0.3741], ["As", 0.6349, 0.8778, 0.3814], ["As", 0.8792, 0.6279, 0.3772], ["Ga", 0.9952, 0.2498, 0.3337], ["Ga", 0.2558, 0.0028, 0.3341], ["Ga", 0.9996, 0.7488, 0.3333], ["Ga", 0.2492, 0.4998, 0.3341], ["Ga", 0.4949, 0.2473, 0.3357], ["Ga", 0.747, 0.9965, 0.3336], ["Ga", 0.506, 0.7569, 0.3356], ["Ga", 0.7527, 0.5033, 0.3347], ["As", 0.125, 0.125, 0.292], ["As", 0.375, 0.375, 0.292], ["As", 0.125, 0.625, 0.292], ["As", 0.375, 0.875, 0.292], ["As", 0.625, 0.125, 0.292], ["As", 0.875, 0.375, 0.292], ["As", 0.625, 0.625, 0.292], ["As", 0.875, 0.875, 0.292], ["Ga", 0.0, 0.0, 0.2503], ["Ga", 0.25, 0.25, 0.2503], ["Ga", 0.0, 0.5, 0.2503], ["Ga", 0.25, 0.75, 0.2503], ["Ga", 0.5, 0.0, 0.2503], ["Ga", 0.75, 0.25, 0.2503], ["Ga", 0.5, 0.5, 0.2503], ["Ga", 0.75, 0.75, 0.2503], ["As", 0.125, 0.375, 0.2086], ["As", 0.375, 0.125, 0.2086], ["As", 0.125, 0.875, 0.2086], ["As", 0.375, 0.625, 0.2086], ["As", 0.625, 0.375, 0.2086], ["As", 0.875, 0.125, 0.2086], ["As", 0.625, 0.875, 0.2086], ["As", 0.875, 0.625, 0.2086], ["Ga", 0.0, 0.25, 0.1668], ["Ga", 0.25, 0.0, 0.1668], ["Ga", 0.0, 0.75, 0.1668], ["Ga", 0.25, 0.5, 0.1668], ["Ga", 0.5, 0.25, 0.1668], ["Ga", 0.75, 0.0, 0.1668], ["Ga", 0.5, 0.75, 0.1668], ["Ga", 0.75, 0.5, 0.1668], ["As", 0.125, 0.125, 0.1251], ["As", 0.375, 0.375, 0.1251], ["As", 0.125, 0.625, 0.1251], ["As", 0.375, 0.875, 0.1251], ["As", 0.625, 0.125, 0.1251], ["As", 0.875, 0.375, 0.1251], ["As", 0.625, 0.625, 0.1251], ["As", 0.875, 0.875, 0.1251], ["Ga", 0.0013, 0.9997, 0.0828], ["Ga", 0.2549, 0.2452, 0.0828], ["Ga", 0.9989, 0.4995, 0.0827], ["Ga", 0.2523, 0.7481, 0.0824], ["Ga", 0.5004, 0.9998, 0.0833], ["Ga", 0.7534, 0.2471, 0.0828], ["Ga", 0.5003, 0.4983, 0.0829], ["Ga", 0.7484, 0.7514, 0.0831], ["As", 0.1236, 0.3653, 0.0424], ["As", 0.381, 0.1218, 0.0389], ["As", 0.1278, 0.8764, 0.0411], ["As", 0.3825, 0.6249, 0.0392], ["As", 0.6187, 0.3642, 0.0417], ["As", 0.8801, 0.1236, 0.0398], ["As", 0.6263, 0.8787, 0.041], ["As", 0.8705, 0.6277, 0.0404], ["Ga", 0.9837, 0.2659, 0.997], ["Ga", 0.2709, 0.9793, 0.9985], ["Ga", 0.0211, 0.733, 0.0015], ["Ga", 0.2299, 0.5093, 0.0045], ["Ga", 0.5315, 0.2157, 0.9952], ["Ga", 0.7421, 0.0126, 0.9989], ["Ga", 0.4878, 0.7779, 0.9976], ["Ga", 0.7576, 0.4774, 0.0039], ["O", 0.7249, 0.4353, 0.6041], ["La", 0.4297, 0.5625, 0.8404], ["La", 0.0221, 0.2735, 0.4912], ["O", 0.3183, 0.2648, 0.7658], ["O", 0.5524, 0.7264, 0.9505], ["O", 0.8952, 0.3393, 0.661], ["O", 0.2559, 0.5329, 0.8018], ["La", 0.481, 0.5137, 0.9442], ["O", 0.9716, 0.4609, 0.4647], ["O", 0.1912, 0.8341, 0.8908], ["O", 0.2746, 0.7052, 0.7526], ["O", 0.7104, 0.0449, 0.8277], ["O", 0.7545, 0.7406, 0.6625], ["O", 0.1891, 0.3373, 0.6414], ["O", 0.8681, 0.6207, 0.8161], ["O", 0.4546, 0.9273, 0.4668], ["La", 0.0407, 0.9573, 0.9233], ["La", 0.5245, 0.348, 0.7527], ["O", 0.7204, 0.8011, 0.7668], ["La", 0.5042, 0.0758, 0.5852], ["O", 0.9381, 0.9284, 0.6986], ["La", 0.8523, 0.2566, 0.7225], ["La", 0.7818, 0.4772, 0.4947], ["O", 0.1428, 0.1233, 0.5407], ["O", 0.6755, 0.4644, 0.7166], ["O", 0.9229, 0.8818, 0.4405], ["O", 0.1643, 0.625, 0.5541], ["La", 0.8426, 0.8482, 0.8187], ["O", 0.2003, 0.0511, 0.9562], ["La", 0.2846, 0.5693, 0.4959], ["O", 0.4045, 0.1405, 0.5309], ["O", 0.2299, 0.4806, 0.7264], ["O", 0.612, 0.3461, 0.5102], ["O", 0.6177, 0.9567, 0.5401], ["La", 0.8934, 0.1778, 0.8288], ["La", 0.8265, 0.591, 0.7445], ["O", 0.8718, 0.377, 0.9862], ["O", 0.234, 0.2966, 0.4641], ["La", 0.2684, 0.2894, 0.5804], ["O", 0.5099, 0.015, 0.8927], ["O", 0.0615, 0.9072, 0.5366], ["O", 0.6991, 0.1774, 0.5877], ["La", 0.9662, 0.7767, 0.658], ["O", 0.4591, 0.2889, 0.9531], ["O", 0.9212, 0.0921, 0.5176], ["O", 0.4759, 0.3113, 0.6015], ["La", 0.7349, 0.9544, 0.7119], ["O", 0.4305, 0.762, 0.8359], ["O", 0.121, 0.6266, 0.4392], ["La", 0.1498, 0.638, 0.9167], ["O", 0.7488, 0.2285, 0.8871], ["O", 0.0754, 0.6147, 0.8523], ["O", 0.9237, 0.0181, 0.8725], ["O", 0.0944, 0.1122, 0.4393], ["La", 0.7165, 0.0164, 0.9015], ["O", 0.445, 0.4869, 0.4568], ["La", 0.1932, 0.7767, 0.816], ["O", 0.3685, 0.8682, 0.976], ["O", 0.2108, 0.0212, 0.6911], ["La", 0.2875, 0.9684, 0.511], ["O", 0.0782, 0.2391, 0.7226], ["La", 0.0029, 0.7549, 0.4941], ["La", 0.7711, 0.6206, 0.5982], ["La", 0.7776, 0.7157, 0.935], ["O", 0.0251, 0.2482, 0.9444], ["O", 0.9378, 0.6013, 0.5398], ["O", 0.3738, 0.687, 0.6616], ["La", 0.2801, 0.2248, 0.6905], ["Si", 0.3022, 0.5643, 0.7565], ["O", 0.3309, 0.1263, 0.6241], ["La", 0.6287, 0.3017, 0.6488], ["O", 0.7087, 0.2438, 0.7828], ["O", 0.9873, 0.0621, 0.5932], ["O", 0.1264, 0.62, 0.9869], ["O", 0.8922, 0.5729, 0.8952], ["La", 0.7214, 0.1587, 0.5172], ["O", 0.7704, 0.7173, 0.4699], ["La", 0.3007, 0.8316, 0.6992], ["Si", 0.9446, 0.5525, 0.8497], ["La", 0.8863, 0.272, 0.5972], ["O", 0.3162, 0.2297, 0.8785], ["O", 0.7445, 0.8178, 0.881], ["O", 0.033, 0.8649, 0.7939], ["La", 0.328, 0.715, 0.5962], ["O", 0.8162, 0.2652, 0.4606], ["O", 0.9929, 0.7684, 0.9485], ["La", 0.0582, 0.4551, 0.6768], ["O", 0.5287, 0.4438, 0.8836], ["La", 0.8499, 0.3743, 0.9167], ["O", 0.6049, 0.1372, 0.4453], ["O", 0.718, 0.1418, 0.6858], ["La", 0.1206, 0.3637, 0.7787], ["O", 0.3539, 0.4123, 0.5316], ["O", 0.0783, 0.4064, 0.5585], ["O", 0.8125, 0.9333, 0.9577], ["La", 0.2396, 0.2524, 0.9386], ["O", 0.9455, 0.4305, 0.7484], ["O", 0.4187, 0.6749, 0.5308], ["La", 0.5641, 0.6513, 0.6795], ["O", 0.5897, 0.0424, 0.7616], ["O", 0.3355, 0.9128, 0.5754], ["O", 0.6423, 0.1175, 0.9727], ["La", 0.178, 0.0021, 0.6205], ["La", 0.0635, 0.0256, 0.7459], ["O", 0.5566, 0.6274, 0.6123], ["O", 0.4462, 0.5476, 0.7599], ["La", 0.3032, 0.1306, 0.8147], ["La", 0.5889, 0.7878, 0.5084], ["O", 0.2117, 0.8026, 0.4731], ["Si", 0.0214, 0.0426, 0.5469], ["O", 0.3023, 0.9419, 0.7857], ["O", 0.4759, 0.2913, 0.6946], ["O", 0.9777, 0.6373, 0.7017], ["La", 0.4099, 0.8444, 0.9035], ["O", 0.2678, 0.4577, 0.9544], ["O", 0.0953, 0.1732, 0.8074], ["O", 0.6798, 0.6118, 0.5374], ["O", 0.1745, 0.8106, 0.6396], ["O", 0.8769, 0.0777, 0.7641], ["La", 0.5351, 0.4723, 0.5627], ["La", 0.5243, 0.234, 0.8869], ["Si", 0.6347, 0.1266, 0.7971], ["O", 0.7041, 0.5148, 0.9537], ["O", 0.3556, 0.6263, 0.9006], ["O", 0.0027, 0.5694, 0.6125], ["O", 0.9503, 0.4068, 0.846], ["O", 0.5097, 0.8343, 0.7118], ["La", 0.4388, 0.2818, 0.4814], ["La", 0.5083, 0.8563, 0.779], ["O", 0.858, 0.3279, 0.5334], ["Si", 0.0475, 0.5456, 0.5669], ["O", 0.5162, 0.1868, 0.8172]]}, "definitions": "The barrier for holes is the channel's valence edge less the insulator's, and that for electrons is the insulator's conduction edge less the channel's. By our own rule, the glass's valence edge passes over one filled level for every 20 anions, which in oxides usually puts it 0.2 to 0.7 eV under the highest, and with nitrogen can put it further. Its conduction edge passes over up to as many empty levels that are spread over fewer than ten atoms.", "run_times": ["r²SCAN and HSE06 on the channel's crystal in our DFT code (8 atoms): 46 s on 16 vCPUs (Intel Xeon).", "melt, quench and vibrations of the glass with PET-MAD, 6 runs (97 atoms): 786 to 857 s each on 4 vCPUs (Intel Xeon).", "r²SCAN relaxation of the glass in our DFT code, 6 runs (97 atoms): 129 to 767 s each on 16 vCPUs (AMD EPYC, Intel Xeon).", "levels of the glass in our DFT code, once with HSE06 and twice with dielectric-dependent PBE0, 6 runs (97 atoms): 252 to 488 s each on 16 vCPUs (AMD EPYC, Intel Xeon).", "melt and quench of the insulator on the channel with PET-MAD, 10 runs (220 atoms): 1,036 to 1,481 s each on 16 vCPUs (AMD EPYC).", "r²SCAN relaxation of the stack in our DFT code, 10 runs (220 atoms): 282 to 571 s each on 16 vCPUs (AMD EPYC, Intel Xeon)."]}